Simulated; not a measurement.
{"formula": "Zn(AsF6)2", "space_group": "P-1", "property": "electronic permittivity and Born charges", "method": {"name": "HSE06 perturbation theory, with the ions held, on the structure from r²SCAN+rVV10", "program": "dft", "known_error": "In our tests of HSE06 on 19 crystals without moments, the electronic permittivity was typically 2% from the measured one, and at worst 35% too low."}, "notes": ["The indices and the reflectance, at normal incidence, hold well below the gap and above the vibrations, and the polarisability is by Clausius and Mossotti's relation. A single permittivity is a mean over directions, and the single index and the reflectance follow from the mean electronic permittivity. The principal indices are listed lowest first, and the birefringence is their spread.", "Tensors have x along a and y in the plane of a and b, and a Born tensor is that of the atom at its site's listed position, with a row for each direction of the field. An element's sites are numbered in the structure's order.", "The structure's stability wasn't tested in HSE06.", "The remaining notes are on the crystal's structure and ground state.", "The gap of a halide in r²SCAN+rVV10 is typically 25 to 35% too narrow, by our tests."], "values": {"electronic_permittivity": 2.12, "refractive_index": 1.46, "principal_refractive_indices": [1.451, 1.457, 1.461], "birefringence": 0.01, "reflectance_below_the_gap": 0.035, "electronic_polarisability_Å3_per_formula_unit": 11.4, "electronic_permittivity_tensor": [[2.12, 0, 0], [0, 2.13, 0], [0, 0, 2.11]], "born_charges_e": [{"site": "Zn", "mean": 2.44, "tensor": [[2.43, -0.07, -0.25], [0.06, 2.63, -0.06], [0.19, -0.05, 2.24]]}, {"site": "As", "mean": 4.1, "tensor": [[4.11, 0.05, 0.16], [-0.05, 4.06, 0.02], [-0.18, 0.01, 4.12]]}, {"site": "F1", "mean": -0.75, "tensor": [[-0.68, 0.06, -0.17], [0.07, -0.63, 0.1], [-0.19, 0.14, -0.95]]}, {"site": "F2", "mean": -1.02, "tensor": [[-0.72, 0.12, 0.11], [0.13, -1.39, -0.56], [0.1, -0.5, -0.95]]}, {"site": "F3", "mean": -1.03, "tensor": [[-1.3, -0.46, 0.4], [-0.44, -0.9, 0.27], [0.38, 0.26, -0.88]]}, {"site": "F4", "mean": -0.75, "tensor": [[-0.89, -0.2, 0], [-0.19, -0.75, 0], [0.05, 0.02, -0.61]]}, {"site": "F5", "mean": -1.01, "tensor": [[-1.06, 0.31, -0.43], [0.3, -0.85, 0.33], [-0.36, 0.29, -1.12]]}, {"site": "F6", "mean": -0.75, "tensor": [[-0.68, 0.15, 0.06], [0.15, -0.85, -0.14], [0.11, -0.19, -0.73]]}]}, "structure": {"cell": {"a": 4.804, "b": 5.192, "c": 8.325, "alpha": 74.56, "beta": 89.83, "gamma": 62.46}, "sites": [["Zn", "1a", 0, 0, 0], ["As", "2i", 0.2598, 0.5072, 0.7388], ["F", "2i", 0.0206, 0.2723, 0.4304], ["F", "2i", 0.0051, 0.7221, 0.8674], ["F", "2i", 0.0758, 0.2701, 0.7987], ["F", "2i", 0.437, 0.7295, 0.7132], ["F", "2i", 0.4753, 0.7338, 0.0648], ["F", "2i", 0.4846, 0.736, 0.3586]], "relaxed_in": "r²SCAN+rVV10", "starting_structure": "a guess, made by putting other elements into another crystal's structure, and relaxing or resizing it with learned potentials"}, "ground_state": {"method": "r²SCAN+rVV10", "program": "dft", "energy_above_hull_meV_per_atom": 0, "magnetic_order": "none"}, "notes_on_the_results": {"notes": ["Light that passes straight through the layers has indices of 1.456 and 1.461, which differ by 0.004."]}, "run_times": {"this_property": ["HSE06 single point (15 atoms, 18 k-points): 11 s on 16 vCPUs (AMD EPYC).", "HSE06 DFPT permittivity and Born charges with their ground state (15 atoms, 18 k-points, further k-points of its own for the field's response): 45 s on 16 vCPUs (AMD EPYC).", "Together these used 15 vCPU-minutes."]}}